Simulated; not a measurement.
{"formula": "Nd2Ta2O7Cl2", "space_group": "C2/m", "property": "surface energy and band edges", "of": {"face": "(0 1 0)", "termination": "Nd2Ta2O7Cl2, with Nd2Ta2O7Cl2 at 1.96 Å beneath it as cut"}, "method": {"name": "r²SCAN on a slab, with HSE06 for the band edges that are marked so", "program": "our DFT code", "known_error": "In our tests on ten faces, ionisation energies were on average 0.4 eV off in HSE06 and 0.8 in r²SCAN, and up to 1.1 and 1.7 too low (MgO), and seven faces' affinities 0.3 and 0.4 eV off on average, and up to 0.9 and 1.2; the surface energy is untested."}, "notes": ["The band edges are the crystal's own, and leave out the face's states in the gap.", "The cut breaks 8.2 Nd–O (2.49 to 2.58 Å), 4.1 Nd–Cl (2.89 Å) and 4.1 Ta–O (1.98 Å) bonds per nm², for the two new faces together.", "The band edges leave out the 4f levels of Nd, which may really lie in the gap and set the ionisation energy or the affinity.", "The slab is bare and stoichiometric. A learned potential (PET-OMat) chose its cut and starting positions, from which r²SCAN relaxed it, with its middle held. A reconstruction may have been missed.", "The values leave out spin–orbit coupling.", "The remaining notes are on the crystal's structure and ground state.", "Nd is calculated as trivalent, with its 4f electrons held in the core, so their moment and levels are left out. Its PAW file is pslibrary's, regenerated with an added f projector that was set by agreement with VASP.", "The gap in r²SCAN is usually too narrow, but the 4f levels that are left out, above all Pr's and Tb's, can really lie inside a wide gap, and make the real one narrower still.", "The ground state's values with spin–orbit coupling are our DFT code's without it, plus the changes that VASP finds in r²SCAN, since our DFT code can't add it with our PAW files that hold 4f electrons in the core."], "values": {"surface_energy_J_per_m2": 1.08, "ionisation_energy_eV": 6.64, "electron_affinity_eV": 2.97, "ionisation_energy_hse06_eV": 7.32, "electron_affinity_hse06_eV": 2.64, "gap_at_face_eV": 3.04, "filled_surface_states_above_valence_top_eV": 0.29, "empty_surface_states_below_conduction_bottom_eV": 0.35, "tensile_surface_stress_averaged_over_directions_N_per_m": 1.5, "outer_atoms_move_out_from_slab_middle_A": {"Nd": -0.13, "Ta": -0.12, "O": {"least": -0.07, "greatest": 0.3}, "Cl": 0.33}}, "structure": {"cell": {"a": 15.408, "b": 3.923, "c": 6.912, "beta": 113.61}, "sites": [["Nd", "4i", 0.3085, 0, 0.3358], ["Ta", "4i", 0.0344, 0, 0.2977], ["O", "2a", 0, 0, 0], ["O", "4i", 0.0809, 0, 0.6528], ["O", "4i", 0.1741, 0, 0.4298], ["O", "4i", 0.4553, 0, 0.6638], ["Cl", "4i", 0.3219, 0, 0.9333]], "relaxed_in": "r²SCAN", "starting_structure": "a calculated one from the Materials Project", "slab": {"atoms": 117, "thickness_A": 17.7, "surface_cell": {"a": 6.91, "b": 14.14, "gamma": 87.0}}}, "ground_state": {"method": "r²SCAN", "program": "our DFT code", "energy_above_hull_meV_per_atom": 0, "magnetic_order_without_4f_moments": "none"}, "run_times": {"this_property": ["The learned potential PET-OMat, first guess at the structure, which DFT may not use (13 atoms): 7 s on 4 vCPUs (Intel Xeon).", "The learned potential PET-OMat, screening and relaxations of candidate slabs, 3 runs (at most 128 atoms): from 50 s (1 face) to 9.4 min (14 faces) on 16 vCPUs, summing to 11 min.", "Our DFT code, r²SCAN relaxation in a fixed cell (26 atoms, 15 k-points, cell with vacuum, 7 steps): 86 s on 4 vCPUs (Intel Xeon Platinum 8175M).", "Our DFT code, r²SCAN relaxation in a fixed cell, 5 runs (cell with vacuum): from 29 s (39 atoms, 15 k-points, 6 steps) to 1.8 min (117 atoms, 6 k-points, 9 steps) on 16 vCPUs (Intel Xeon), summing to 5.2 min.", "Our DFT code, r²SCAN single point, 6 runs: from 20 s (13 atoms, 78 k-points) to 2.3 min (26 atoms, 18 k-points, cell with vacuum) on 4 vCPUs, summing to 5.0 min.", "Our DFT code, r²SCAN single point, 6 runs (cell with vacuum): from 13 s (78 atoms, 2 k-points) to 49 s (65 atoms, 12 k-points) on 16 vCPUs (Intel Xeon), summing to 3.1 min.", "Our DFT code, r²SCAN single point with band energies, 3 runs (cell with vacuum): from 37 s (39 atoms, 18 k-points, bands at 26 k-points) to 2.5 min (117 atoms, 6 k-points, bands at 17 k-points) on 16 vCPUs (Intel Xeon), summing to 4.5 min.", "Our DFT code, r²SCAN single point with band energies, 2 runs (13 atoms, bands at 1 k-point): 12 s (36 k-points) and 15 s (48 k-points) on 4 vCPUs (Intel Xeon).", "Our DFT code, HSE06 single point with band energies (13 atoms, 36 k-points, bands at 3 k-points): 46 s on 16 vCPUs (Intel Xeon).", "Our DFT code, HSE06 single point, 3 runs (cell with vacuum): from 4.8 min (26 atoms, 8 k-points) to 97 min (78 atoms, 2 k-points) on 16 vCPUs (Intel Xeon), summing to 1.9 h.", "Together these used 37 vCPU-hours.", "These runs were for 3 cuts of its faces together."]}}